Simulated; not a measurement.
{"formula": "Au6Zn", "space_group": "P4/mmm", "property": "electric field gradients and quadrupole couplings", "method": {"name": "r²SCAN", "program": "dft", "known_error": "These runs use's own PAW data, which differ from the ground state's."}, "notes": ["The gradients are for atoms at rest. Vzz is the tensor's principal value of largest size. A coupling is the size of eQVzz/h, for the isotope's tabulated quadrupole moment Q (Stone, IAEA, INDC(NDS)-0833, 2021). A site's number counts its element's sites in the structure's order.", "Spin–orbit coupling is left out, which can move the gradients at and beside Au. In our tests it moved some heavy elements' by next to nothing, and Bi's in Bi₂Se₃ by over half."], "caution": "Some of these results are doubtful; see the notes after them.", "structure": {"cell": {"a": 3.992, "c": 8.071}, "sites": [["Au", "1a", 0, 0, 0], ["Au", "1d", 0.5, 0.5, 0.5], ["Au", "4i", 0, 0.5, 0.2454], ["Zn", "1b", 0, 0, 0.5]], "relaxed_in": "r²SCAN", "starting_structure": "a calculated one from the Alexandria database"}, "values": {"sites": {"Au1": {"Vzz_1e21_V_per_m2": -12.8, "asymmetry": 0.0, "Vzz_axis": "along c", "isotope": "197Au", "quadrupole_coupling_size_MHz": 169, "highest_NQR_line_MHz": 84.7}, "Au2": {"Vzz_1e21_V_per_m2": -14.0, "asymmetry": 0.0, "Vzz_axis": "along c", "isotope": "197Au", "quadrupole_coupling_size_MHz": 185, "highest_NQR_line_MHz": 92.3}, "Au3": {"Vzz_1e21_V_per_m2": 8.27, "asymmetry": 0.33, "Vzz_axis": "along c", "isotope": "197Au", "quadrupole_coupling_size_MHz": 109, "highest_NQR_line_MHz": 55.7}, "Zn": {"Vzz_1e21_V_per_m2": -0.66, "asymmetry": 0.0, "isotope": "67Zn", "quadrupole_coupling_size_MHz": 1.95, "highest_NQR_line_MHz": 0.585}}}, "ground_state": {"method": "r²SCAN", "program": "dft", "energy_above_hull_meV_per_atom": 70, "magnetic_order": "none"}, "notes_on_the_results": {"notes": ["By Löwdin's projections in the DFT code, Au1's d orbitals hold 9.78 electrons, and dxy + dx²−y² − (dxz + dyz)/2 − dz² is +0.04, with z along the axis of Vzz; Au2's d orbitals hold 9.80 electrons, and dxy + dx²−y² − (dxz + dyz)/2 − dz² is +0.01, with z along the axis of Vzz; Au3's d orbitals hold 9.77 electrons, and dxy + dx²−y² − (dxz + dyz)/2 − dz² is −0.02, with z along the axis of Vzz. These counts move charge from anions to cations, so they compare only between sites with like neighbours, and to about 0.03 electron. A positive imbalance makes Vzz more positive, but uneven p orbitals, which aren't counted, often outweigh it.", "The gradient at Au1, Au2 and Au3 is less sure than the known error says. Those of linear gold(I) were 11 to 38% too small, and those of square-planar gold(III) up to 1.9 mm/s off, most of all where the measured one is near zero.", "At Zn, a coarser mesh of k-points may change the gradient by up to a quarter, or by 0.04 × 10²¹ V/m² where it is small.", "The remaining notes are on the crystal's structure and ground state.", "Another structure of this formula, one from Alexandria in space group R-3m, lies 26 meV per atom below the crystal."]}, "run_times": {"this_property": ["r²SCAN single point with electric field gradients (7 atoms, 3,072 k-points): 35 s on 4 vCPUs (Intel Xeon).", "r²SCAN single point with electric field gradients on a coarser k-mesh as a check (7 atoms, 1,440 k-points): 78 s on 4 vCPUs (Intel Xeon).", "r²SCAN single point (7 atoms, 648 k-points): 26 s on 4 vCPUs (Intel Xeon).", "Together these used 9.3 vCPU-minutes."]}}